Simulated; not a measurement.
{"conductor": "RuAl (CsCl type)", "space_group": "Pm-3m (221)", "shape": "a free-standing (110) film", "atoms_in_the_bare_cut's_repeat": "Al2Ru2", "nominal_thickness_nm_at_r²SCAN's_lattice": 0.42, "series": ["The (110) films of RuAl (CsCl type)"], "about": "The ballistic conductance counts the channels that are open along the current, with the atoms at rest. It's the most that this perfect periodic structure could pass, with ideal contacts, and isn't a resistivity: a real line conducts far less once it's longer than a mean free path, and roughness can scatter its surface's states most.", "method": "Plane-wave PAW DFT in VASP, in r²SCAN, PBEsol, RPBE and PBEsol+SOC, at 450 eV, with the datasets Al and Ru_pv, about 15 Å of vacuum and no dipole correction. The structure is r²SCAN's, and in PBEsol and RPBE it's scaled evenly to that method's own bulk volume, without being relaxed again. PBEsol+SOC adds spin–orbit coupling to PBEsol's converged potential, without further self-consistency. The self-consistent run, which gives the work function, has a Gaussian smearing of 0.06 eV, and k-points that span 60 Å or more. In its fixed potential we took the bands and their slopes at 176 k-points in r²SCAN. Our own script then continued each level linearly across its cell of that mesh, found the chemical potential at 300 K, and averaged the number of open channels over the electrons' energies. The bulk's values are calculated likewise, along the same direction. The nominal thickness is that of a layer that holds the conductor's atoms at the bulk's mean volume for an atom. The excess energy is at 0 K, over as much of the bulk crystal as its atoms make. 1 fΩ m² is 10⁻¹⁵ Ω m², and one quantum is 77.5 µS.", "structure_found_by": "It's a flat cut through the crystal. It keeps r²SCAN's bulk lattice along its plane, in the shortest repeat. PBEsol relaxed all its atoms, both as cut and from a shaken start with no symmetry. The shaken one ended 0.148 eV lower, and r²SCAN then relaxed that. Longer repeats and other packings weren't searched, so it needn't be the lowest form, and a real film might reconstruct or break up. r²SCAN's relaxation has 0.1 eV of smearing, and k-points that span 40 Å or more. With those it also tried a start with parallel moments and one with mixed signs. No moment of 0.1 μB stayed that lowers the cell by 3 meV. r²SCAN's final run at that structure had no spin and a conductance along [001] of 0.93 per fΩ m². Another start ended 3 meV lower, with a largest moment of 0.15 μB and a conductance along [001] of 0.92 per fΩ m². We then relaxed it once more, from that other start, with the final run's settings, and with each stage taking the last one's density. It then lay 3 meV below the first of those two states. The results are all at this last structure, where the other methods start from its moments, and take a start from larger ones only if it ends over 3 meV lower. Another magnetic order may be lower still.", "tests": "Our sums gave free electrons' exact conductance within 1% in one, two and three dimensions, but they can miscount at a node or a small gap, usually upwards, unless the mesh there is very fine. Several metals' bulk conductances are within about 1% of those that a second code, our DFT code, gave by another method, and CoSi's and CuAl2's within 3%. A finer mesh moved most tested bulks' by at most about 1%. In seven films, of Cu, Ru, Mo, NiAl, MoP, CoSi and NbAs, a cutoff of 600 eV, 5 Å more vacuum, denser k-points or a finer mesh for the bands moved r²SCAN's conductance by at most 1.1%, its excess energy by 0.4% and its work function by 0.03 eV (0.7%). ", "lab_check": "The conductance hasn't been checked against measurements. The work functions missed our check, on 24 clean faces of ten elements, in films of 1.5 nm or more, against Derry, Kern and Worth's recommended values (as arXiv:1902.07811 quotes them). On average r²SCAN's were 0.28 eV (5.9%) off, PBEsol's 0.20 eV (4.2%) and RPBE's 0.41 eV (8.7%), mostly too low, where our mark was 5%. Their changes between faces were 38 to 43% off, against a mark of 35%, though about 89% had the right sign.", "doubts": ["Some of these results are doubtful; see the notes after them."], "results": {"r²SCAN": {"ballistic_conductance_along": {"[001]": {"in_quanta_of_2e2_over_h_per_nm_of_width": 5.01, "per_area_of_the_cross_section_per_fOhm_m2": 0.92, "the_bulk's_per_fOhm_m2": 1.27, "over_the_bulk's": 0.726, "quanta_with_the_chemical_potential_shifted_by_eV": {"-0.2": 5.05, "-0.1": 4.86, "+0.1": 4.76, "+0.2": 4.47}, "percent_in_the_up_spin": 44, "conductivity_over_the_bulk's_if_all_states_had_one_lifetime": 0.51}, "[1-10]": {"in_quanta_of_2e2_over_h_per_nm_of_width": 5.61, "per_area_of_the_cross_section_per_fOhm_m2": 1.03, "the_bulk's_per_fOhm_m2": 1.36, "over_the_bulk's": 0.757, "quanta_with_the_chemical_potential_shifted_by_eV": {"-0.2": 5.65, "-0.1": 5.62, "+0.1": 5.01, "+0.2": 4.53}, "percent_in_the_up_spin": 42, "conductivity_over_the_bulk's_if_all_states_had_one_lifetime": 0.655}}, "density_of_states_at_the_chemical_potential_per_eV_and_atom_of_the_conductor": 0.692, "the_bulk's_density_of_states": 0.773, "work_function_eV": 4.58, "excess_energy_eV_per_atom": 0.993, "excess_energy_per_nominal_surface_J_m2": 2.53, "moments_in_the_atoms'_spheres_muB": {"least": -0.01, "most": 0.15, "sum": 0.28}}, "PBEsol": {"lengths_scaled_by": 0.9978, "ballistic_conductance_along": {"[001]": {"in_quanta_of_2e2_over_h_per_nm_of_width": 5.05, "per_area_of_the_cross_section_per_fOhm_m2": 0.93, "the_bulk's_per_fOhm_m2": 1.28, "over_the_bulk's": 0.726, "quanta_with_the_chemical_potential_shifted_by_eV": {"-0.2": 5.87, "-0.1": 5.66, "+0.1": 4.53, "+0.2": 4.33}, "conductivity_over_the_bulk's_if_all_states_had_one_lifetime": 0.494}, "[1-10]": {"in_quanta_of_2e2_over_h_per_nm_of_width": 5.91, "per_area_of_the_cross_section_per_fOhm_m2": 1.09, "the_bulk's_per_fOhm_m2": 1.37, "over_the_bulk's": 0.794, "quanta_with_the_chemical_potential_shifted_by_eV": {"-0.2": 5.92, "-0.1": 6.47, "+0.1": 4.97, "+0.2": 4.54}, "conductivity_over_the_bulk's_if_all_states_had_one_lifetime": 0.653}}, "density_of_states_at_the_chemical_potential_per_eV_and_atom_of_the_conductor": 0.924, "the_bulk's_density_of_states": 0.794, "work_function_eV": 4.63, "excess_energy_eV_per_atom": 1.007, "excess_energy_per_nominal_surface_J_m2": 2.58, "moments_in_the_atoms'_spheres_muB": "none"}, "RPBE": {"lengths_scaled_by": 1.0125, "ballistic_conductance_along": {"[001]": {"in_quanta_of_2e2_over_h_per_nm_of_width": 4.88, "per_area_of_the_cross_section_per_fOhm_m2": 0.885, "the_bulk's_per_fOhm_m2": 1.24, "over_the_bulk's": 0.713, "quanta_with_the_chemical_potential_shifted_by_eV": {"-0.2": 5.77, "-0.1": 5.52, "+0.1": 4.44, "+0.2": 4.29}, "conductivity_over_the_bulk's_if_all_states_had_one_lifetime": 0.495}, "[1-10]": {"in_quanta_of_2e2_over_h_per_nm_of_width": 5.65, "per_area_of_the_cross_section_per_fOhm_m2": 1.03, "the_bulk's_per_fOhm_m2": 1.33, "over_the_bulk's": 0.772, "quanta_with_the_chemical_potential_shifted_by_eV": {"-0.2": 5.81, "-0.1": 6.16, "+0.1": 4.7, "+0.2": 4.29}, "conductivity_over_the_bulk's_if_all_states_had_one_lifetime": 0.648}}, "density_of_states_at_the_chemical_potential_per_eV_and_atom_of_the_conductor": 0.911, "the_bulk's_density_of_states": 0.855, "work_function_eV": 4.41, "excess_energy_eV_per_atom": 0.855, "excess_energy_per_nominal_surface_J_m2": 2.12, "moments_in_the_atoms'_spheres_muB": "none"}, "PBEsol+SOC": {"lengths_scaled_by": 0.9978, "ballistic_conductance_along": {"[001]": {"in_quanta_of_2e2_over_h_per_nm_of_width": 5.05, "per_area_of_the_cross_section_per_fOhm_m2": 0.929, "the_bulk's_per_fOhm_m2": 1.26, "over_the_bulk's": 0.735, "quanta_with_the_chemical_potential_shifted_by_eV": {"-0.2": 5.68, "-0.1": 5.62, "+0.1": 4.53, "+0.2": 4.33}, "conductivity_over_the_bulk's_if_all_states_had_one_lifetime": 0.494}, "[1-10]": {"in_quanta_of_2e2_over_h_per_nm_of_width": 5.89, "per_area_of_the_cross_section_per_fOhm_m2": 1.08, "the_bulk's_per_fOhm_m2": 1.34, "over_the_bulk's": 0.811, "quanta_with_the_chemical_potential_shifted_by_eV": {"-0.2": 5.71, "-0.1": 6.35, "+0.1": 4.96, "+0.2": 4.5}, "conductivity_over_the_bulk's_if_all_states_had_one_lifetime": 0.662}}, "density_of_states_at_the_chemical_potential_per_eV_and_atom_of_the_conductor": 0.931, "the_bulk's_density_of_states": 0.787}}, "agreement_on_the_conductance_per_area": {"[001]": {"range_across_methods_as_percent_of_their_mean": 5, "it_is": "below the bulk's in every method"}, "[1-10]": {"range_across_methods_as_percent_of_their_mean": 6, "it_is": "below the bulk's in every method"}}, "inside_the_film": {"about": "In r²SCAN. The shares of the conductance along [001] weigh each state by its projections on the atoms' spheres, which favour d orbitals.", "layers": 2, "spacings_of_the_top_layers_in_the_bulk_and_here_A": [[2.109, 2.173]], "percent_of_the_conductance_by_layer_from_the_top": [["AlRu", 50.0], ["AlRu", 50.0]]}, "structure_in_r²SCAN": {"repeat_A": [[2.983, 0.0, 0.0], [0.0, 4.2186, 0.0]], "currents'_directions": {"[001]": [1.0, 0.0, 0.0], "[1-10]": [0.0, 1.0, 0.0]}, "atoms_A": [["Al", 1.517, -0.32, 7.311], ["Ru", 0.025, 1.772, 7.501], ["Al", 1.517, 2.453, 9.675], ["Ru", 0.025, 0.361, 9.484]], "their_moments_muB": [-0.01, 0.15, -0.01, 0.15]}, "notes_on_the_results": {"doubts": ["It has moments in r²SCAN, unlike the bulk in these runs. r²SCAN tends to overestimate a metal's moments, so they may be too large or spurious.", "The methods differ by over half on the largest moment, which is part of their spread.", "In r²SCAN two starts ended in different states of the spins, and this is the lowest that we found.", "In r²SCAN its moments gain under 5 meV, and weren't checked on denser k-points, so the state with no spin may be as low.", "In r²SCAN a start from larger moments didn't settle or gave no result."]}, "run_times": ["r²SCAN relaxation of a bulk crystal, in VASP (2 atoms): 20 s on 16 vCPUs (AMD EPYC).", "r²SCAN bands of a bulk crystal, in VASP (2 atoms): 431 s on 16 vCPUs (Intel Xeon).", "PBEsol relaxation of a bulk crystal, in VASP, 2 runs (2 atoms): 6 to 12 s each on 16 vCPUs (AMD EPYC, Intel Xeon).", "PBEsol bands of a bulk crystal, in VASP (2 atoms): 132 s on 16 vCPUs (Intel Xeon).", "RPBE relaxation of a bulk crystal, in VASP, 2 runs (2 atoms): 7 to 16 s each on 16 vCPUs (AMD EPYC).", "RPBE bands of a bulk crystal, in VASP (2 atoms): 176 s on 16 vCPUs (Intel Xeon).", "PBEsol bands with spin–orbit coupling of a bulk crystal, in VASP (2 atoms): 924 s on 16 vCPUs (AMD EPYC).", "PBEsol relaxation of a film, in VASP, 2 runs (4 atoms): 44 to 237 s each on 16 vCPUs (AMD EPYC).", "r²SCAN relaxation of a film, in VASP (4 atoms): 110 s on 16 vCPUs (AMD EPYC).", "r²SCAN single point of a film, in VASP, 4 runs (4 atoms): 150 to 1,730 s each on 16 vCPUs (AMD EPYC).", "r²SCAN bands of a film, in VASP, 2 runs (4 atoms): 513 to 882 s each on 16 vCPUs (AMD EPYC).", "r²SCAN single point of a bulk crystal, in VASP (2 atoms): 220 s on 16 vCPUs (AMD EPYC).", "PBEsol bands of a film, in VASP, 2 runs (4 atoms): 328 to 593 s each on 16 vCPUs (Intel Xeon).", "PBEsol single point of a bulk crystal, in VASP (2 atoms): 42 s on 16 vCPUs (AMD EPYC).", "RPBE bands of a film, in VASP, 2 runs (4 atoms): 217 to 313 s each on 16 vCPUs (AMD EPYC).", "RPBE single point of a bulk crystal, in VASP (2 atoms): 80 s on 16 vCPUs (AMD EPYC).", "PBEsol bands with spin–orbit coupling of a film, in VASP, 2 runs (4 atoms): 1,735 to 1,912 s each on 16 vCPUs (AMD EPYC, Intel Xeon).", "r²SCAN relaxation and then bands of a film, in VASP (4 atoms): 756 s on 16 vCPUs (AMD EPYC).", "PBEsol single point of a film, in VASP (4 atoms): 99 s on 16 vCPUs (AMD EPYC).", "RPBE single point of a film, in VASP (4 atoms): 133 s on 16 vCPUs (Intel Xeon)."]}